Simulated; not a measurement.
{"formula": "Cs2Mg3I8", "space_group": "C2/m", "property": "orbital make-up of the electronic states", "method": {"name": "r²SCAN+rVV10, with Löwdin's projections of the states", "program": "our DFT code", "known_error": "In our tests on 61 crystals, our DFT code and VASP agreed within 0.05 eV on a centre and 1 point on a share nine times in ten, but another choice of orbitals often changes a share by 10 to 60% of itself, and typically moves a centre by 0.1 eV, or by 0.3 for an early metal's d and 0.7 for a metal's p."}, "notes": ["Our DFT code projects the states on free atoms' orbitals, made orthogonal by Löwdin's method, and our own script averages over energy, so counts and shares are approximate.", "A shell's centre is the mean energy of the middle 80% of its filled states, over all its element's atoms, and its marks are the means around their 10% and 90% points. Its count includes its share of the bonds, so a formally empty shell has one too.", "Energies are from the valence-band top, and states are counted down to −17 eV. A shell may have gaps between its marks, so its centre is a mean and needn't be a level. Weight in a distant band can pull a mark far out, and the centre too.", "The shares of the highest filled and the lowest empty state are means over any states that are degenerate with them. Those within 0.3 eV can differ, since a flatter band nearby can outweigh that state.", "The empty d shell of Cs isn't projected on, so the other atoms' shares take in part of that weight.", "These states are calculated without spin–orbit coupling, which would split Cs 5p and I 5p.", "The remaining notes are on the crystal's structure and ground state.", "The gap of a halide in r²SCAN+rVV10 is typically 25 to 35% too narrow, by our tests.", "With spin–orbit coupling a gap in r²SCAN+rVV10 is usually too narrow, so it needn't be nearer the real one than the gap without."], "caution": "Some of these results are doubtful; see the notes after them.", "structure": {"cell": {"a": 18.392, "b": 8.571, "c": 7.466, "beta": 106.32}, "sites": [["Cs", "4i", 0.2562, 0, 0.8304], ["Mg", "2a", 0, 0, 0], ["Mg", "4h", 0, 0.2604, 0.5], ["I", "4i", 0.0931, 0, 0.3936], ["I", "4i", 0.3995, 0, 0.5622], ["I", "8j", 0.0893, 0.2405, 0.889]], "relaxed_in": "r²SCAN+rVV10", "starting_structure": "a calculated one from the Alexandria database"}, "values": {"filled_shells": {"Cs 5p": {"electrons_per_atom": 6.0, "centre_eV": -7.54, "lower_mark_eV": -7.6, "upper_mark_eV": -7.5}, "I 5p": {"electrons_per_atom": 5.7, "centre_eV": -1.34, "lower_mark_eV": -2.9, "upper_mark_eV": -0.3}}, "shares_within_0.3_eV_of_the_valence_band_top_percent": {"I 5p": 99, "the rest": 1}, "shares_within_0.3_eV_of_the_conduction_band_bottom_percent": {"I 5p": 10, "the rest": 90}, "shares_of_the_highest_filled_state_percent": {"I 5p": 99, "the rest": 1}, "shares_of_the_lowest_empty_state_percent": {"I 5p": 4, "the rest": 96}}, "ground_state": {"method": "r²SCAN+rVV10", "program": "our DFT code", "energy_above_hull_meV_per_atom": 65, "magnetic_order": "none"}, "notes_on_the_results": {"notes": ["The highest energy at which Cs 5p holds most of the states is −7.40 eV, and the next band begins 3.90 eV above that.", "The rest of the states lies in shells that aren't named, such as most elements' outer s, or in no orbital, as between the atoms. At the conduction-band bottom it is so large that the named shells are a poor description. Most metals' empty p shells aren't projected on, so their neighbours' counts and shares take in part of that weight."]}, "run_times": {"this_property": ["Our DFT code, r²SCAN+rVV10 single point with density of states (13 atoms, 4×4×4 k-mesh, 8×8×8 k-mesh for the density of states): 68 s on 16 vCPUs (Intel Xeon)."]}}